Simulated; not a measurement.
{"what": "the Si 2p and N 1s XPS lines at a defect", "defect": "a dangling bond on Si, backed by three N", "place": "5.1 Å into the amorphous Si₃N₄ from interface 2, the N face, (000-1), of Al₀.₂₅Ga₀.₇₅N under Si₃N₄", "stack": "Si₃N₄ on the polar faces of Al₀.₂₅Ga₀.₇₅N", "series": ["XPS lines: the dangling bonds of one stack, in a stack of Si₃N₄ on the polar faces of Al₀.₂₅Ga₀.₇₅N", "XPS lines: the dangling bond left at site 166 in a stack of Si₃N₄ on the polar faces of Al₀.₂₅Ga₀.₇₅N, and in stacks of the same bonding, by the channel's share of Al"], "model": "The clean cell has 292 atoms and is 11.5 × 11.5 Å in the plane. It repeats 12 Å of Al₀.₂₅Ga₀.₇₅N and 11 Å of amorphous Si₃N₄, with no vacuum. In the plane the Al₀.₂₅Ga₀.₇₅N has r²SCAN's lattice constant of GaN (a = 3.184 Å). About a quarter of each plane's cations are Al, at random, but its band edges are an ordered alloy's. The film is one small network of about 3.0 g/cm³, which stands in for the glass. 10% of its atoms are H, which its band edges and permittivity leave out. Interface 1 has ten Ga–N and three Al–N bonds to the film. Interface 2 has seven N–Si bonds to the film, with three threefold N atoms left unbonded to it. Both faces' bonding was chosen by counting electrons, to fill every bond and to offset the crystal's polarisation. In r²SCAN the highest filled level, which lies mostly on N in the film, is 0.5 eV over the channel's valence edge. The cell has one twofold N atom, five fourfold N atoms and one fivefold Si atom. The cell has the bonds of a model of Si₃N₄ on the polar faces of GaN. That is one of 48 networks that were annealed by switching bonds under a model of springs, with 21 H atoms on chosen sorts of site. The learned potential PET-MAD relaxed the lowest, and r²SCAN chose among eight for a low energy, a clean gap, a small field in the channel and a usual density. The cell was aged until 47 anneals and pushes with PET-MAD proposed nothing that r²SCAN put 0.01 eV lower. r²SCAN then relaxed its atoms and its period. A real interface has many local structures, and this is only one.", "method": "XPS binding energies by ΔSCF in VASP 6.6.1, with plane waves to 420 eV and PAW potentials, in the screened hybrid HSE06, the meta-GGA r²SCAN and the GGA PBEsol, each self-consistent. A binding energy is the total energy with one core electron taken from one atom, less the ground state's, with the atoms held. The valence electrons relax about the hole. The hole is spherical and has no spin, and the other core electrons are frozen, so there are no multiplets, spin–orbit splittings, satellites or widths. The structures were relaxed beforehand in our DFT code's HSE06. The runs have the one k-point (¼, ¼, ¼). The electron leaves the cell, and the hole's periodic images are removed by this study's own solution of Komsa and Pasquarello's model, with the layers' calculated optical permittivities. That leaves a lone hole at its nearest interface, with the thick layer on each side going on for ever, and with any layer of under 8.5 Å between them as it is. No layer has free carriers. The defect has the lowest form that a search found near its site, from starts that were built by rule or proposed by learned potentials. It's named as it was built, and its bonds show what it became. Only a few of the added and near atoms have a hole. Most near ones were picked for a bond to an added atom or for the largest change of their potential in our DFT code, so they aren't typical. Each charge has the spin that a search for lower electronic states found in our DFT code, and keeps it with the hole. Of the charges that stayed at the defect, those given are up to three that HSE06 has lowest as the Fermi level crosses the gap of Al₀.₂₅Ga₀.₇₅N, with the one at its top, and the neutral one of a bare O vacancy. None under −4 was tried, and those over +4 only for some impurities and added protons. The defect's own images are removed by that model too, with static permittivities, and its cell is lined up with the clean stack at the far atoms. The PAW files are Al_GW, Ga_d, H, N and Si_GW. VASP's warning from BRMIX comes once, as a charged cell's run starts from neutral atoms' densities, and is harmless there. Where mixing didn't settle, a run went on by direct minimisation, and any error from FEXCP is that first try's.", "known_errors": "Against measurements, this study's HSE06 values (r²SCAN's at metals) were off on average by 0.32 eV (28.4%) in 55 shifts of atoms at interfaces or defects (with the right sign in 50 of the 51 of 0.3 eV or more), 0.33 eV (12.1%) in 16 shifts between layers (with the right sign in 16 of the 16 of 0.3 eV or more) and 0.42 eV (42% of a typical shift of 1 eV) in 38 lines counted from another element's or from a metal's Fermi level. Our marks are 25% with nine right signs in ten for each of the first two groups, and 0.5 eV for the third. By those, the first misses. Without GeO₂'s values, whose miss led us to change Ge's PAW file, the first group was 0.29 eV (26.6%) off, and the first misses. 49 more measured values have no calculated one. A measured peak's assignment to a bonding is itself often inferred, and some were measured on another shell, as Ga's and Ge's 3d. Of the shifts in the first two groups, Si's 36 were 0.20 eV (10.8%) off. As a test of the frozen core, HSE06's shifts between gas molecules were set against all-electron ΔSCF in PySCF: Si 2p was, on average over 5 shifts, 0.26 eV (12%) too large; N 1s was, on average over 5 shifts, 0.07 eV (2%) off. In r²SCAN, a cell of twice the area moved six shifts in three clean stacks by up to 0.04 eV (4% of a shift of 1 eV), and a 4 × 4 mesh of k-points by up to 0.01. A shift between two layers includes this model's interface dipole. Its error can only be judged from the band offsets, which have the functional's own error too. In our DFT code's HSE06 its barrier for holes from Al₀.₂₅Ga₀.₇₅N into amorphous Si₃N₄, at its (0001) face, is 0.83 eV (19% of the latter layer's calculated gap) under one laboratory's measurement. Over this study's defects the size checks average 0.02, 0.03 and 0.07 eV at charges 0, ±1 and ±2 (about 9, 3 and 6% of the initial-state changes), though far-reaching forms have none. At ±3 and ±4, where few have one, the correction for the defect's images averages 0.4 eV (25%). No higher charge has one, so those are the least sure. ", "notes": ["An unpaired electron splits the lines of the atoms that it lies on, and the values are of the mean.", "No value is given where a run didn't converge or gave no result. That is so in HSE06 for Si165 in charge +1.", "No value is given where the hole pulls an empty level under the filled ones, and draws electrons into it, which sudden photoemission need not do. That is so in r²SCAN and PBEsol for Si165 in charge +1 and Si165 in charge 0.", "No value is given where it wasn't run, as r²SCAN's hole had drawn electrons into an empty level. That is so in HSE06 for Si165 in charge 0."], "conventions": "A shift is positive where the binding energy is higher, and counts from a layer's mean line in the clean stack: Si 2p from that of the amorphous Si₃N₄ and N 1s from that of the Al₀.₂₅Ga₀.₇₅N. A mean line is that of the layer's regular inner atoms, with their mean initial state and the mean screening of up to three of them. A shift's initial-state part is that of the core's Kohn–Sham level in the ground state, and its final-state part is the rest, which comes from how the hole is screened. Each binding energy is calculated as a difference from the same line in a gas, and put on an absolute scale by the measured Si 2p at 107.3 eV in SiH₄ (as given in Ozaki, arXiv:1607.05544, 2016) and N 1s at 405.56 eV in NH₃ (as given in Huang, J. Chem. Theory Comput., 20, 7990, 2024). A shift uses no measured value. The valence edge of Al₀.₂₅Ga₀.₇₅N is its bulk's, at the layer's middle in the clean stack, in each functional's own bands, and a crystal's includes spin–orbit coupling. Its distance from this cell's last filled level is our DFT code's, with r²SCAN's for PBEsol. A measurement from the Fermi level is higher by that level's height over the edge. An IAO charge is an atom's charge in our DFT code's intrinsic atomic orbitals, in HSE06, without the hole. Atoms keep their numbers in the clean stack. A depth counts from the plane that divides two layers, which an interface's own atoms can lie on either side of. Interface 1 is the metal face, (0001), of Al₀.₂₅Ga₀.₇₅N under Si₃N₄. Interface 2 is the N face, (000-1), of Al₀.₂₅Ga₀.₇₅N under Si₃N₄. Added atoms follow the last. A change is an atom's binding energy with the defect, less its own in the clean stack. Places in Å count from the defect's centre, with z across the layers. A size check is what a cell of twice the area, relaxed again, would add to a line's initial-state part, going by the potential at that atom in our DFT code's HSE06. The values don't include it.", "mean_lines_of_the_clean_stack": [{"line": "N 1s", "layer": "Al₀.₂₅Ga₀.₇₅N", "inner_atoms": 45, "of_which_a_hole_counts_in_the_mean": 1, "shift_eV": "the zero", "N 1s binding energy from the valence edge of Al₀.₂₅Ga₀.₇₅N, eV": {"HSE06": 395.01, "r²SCAN": 395.48, "PBEsol": 395.91}, "standard_deviation_of_their_initial_state_shifts_in_PBEsol_eV": 0.23, "slope_of_the_layer's_initial_state_shifts_along_z_in_PBEsol_eV_per_nm": -0.14, "part of the line that is screening by the other layers, in the continuum model, eV": 0.01}, {"line": "Si 2p", "layer": "amorphous Si₃N₄", "inner_atoms": 28, "of_which_a_hole_counts_in_the_mean": 3, "shift_eV": "the zero", "Si 2p binding energy from the valence edge of Al₀.₂₅Ga₀.₇₅N, eV": {"HSE06": 99.85, "r²SCAN": 100.35, "PBEsol": 100.45}, "standard_deviation_of_their_initial_state_shifts_in_PBEsol_eV": 0.46, "slope_of_the_layer's_initial_state_shifts_along_z_in_PBEsol_eV_per_nm": 0.28, "part of the line that is screening by the other layers, in the continuum model, eV": -0.02}, {"line": "N 1s", "layer": "amorphous Si₃N₄", "inner_atoms": 38, "of_which_a_hole_counts_in_the_mean": 3, "shift_eV": {"HSE06": 0.16, "r²SCAN": 0.19, "PBEsol": 0.14}, "N 1s binding energy from the valence edge of Al₀.₂₅Ga₀.₇₅N, eV": {"HSE06": 395.16, "r²SCAN": 395.67, "PBEsol": 396.05}, "standard_deviation_of_their_initial_state_shifts_in_PBEsol_eV": 0.32, "slope_of_the_layer's_initial_state_shifts_along_z_in_PBEsol_eV_per_nm": 0.28, "part of the line that is screening by the other layers, in the continuum model, eV": -0.02}], "the_same_atoms_in_the_clean_stack": [{"atom": "Si165", "place": "5.1 Å into the amorphous Si₃N₄ from interface 2", "bonds_angstrom": {"H166": 1.473, "N287": 1.689, "N257": 1.711, "N252": 1.744}, "iao_charge": 1.24, "Si 2p shift, eV": {"HSE06": -0.69, "r²SCAN": -0.68, "PBEsol": -0.65}, "parts_of_PBEsol's_shift_eV": {"initial_state": -0.71, "final_state": 0.06}}, {"atom": "N252", "place": "3.7 Å into the amorphous Si₃N₄ from interface 2", "bonds_angstrom": {"Si212": 1.695, "Si165": 1.744, "Si230": 1.781}, "bond_angles_degrees": [105, 113, 123], "iao_charge": -1.12, "N 1s shift, eV": {"HSE06": 0.05, "r²SCAN": 0.08, "PBEsol": 0.04}, "parts_of_PBEsol's_shift_eV": {"initial_state": -0.61, "final_state": 0.65}}], "with_the_defect": [{"charge": "+1", "net_spin_moment_mu_B": 0, "Fermi levels at which our DFT code's HSE06 has it lowest of the charges that stayed at the defect, in eV over the valence edge of Al₀.₂₅Ga₀.₇₅N where that layer comes nearest, in a gap of 3.72 eV": [0.0, 1.84], "place": "4.9 Å into the amorphous Si₃N₄ from interface 2", "atoms_with_a_hole": [{"atom": "Si165", "which": "0.0 Å from the defect's centre", "place": "4.9 Å into the amorphous Si₃N₄ from interface 2", "bonds_angstrom": {"N287": 1.634, "N257": 1.644, "N252": 1.661}, "bond_angles_degrees": [105, 114, 132], "iao_charge": 1.49, "size_check_eV": -0.01}, {"atom": "N252", "which": "1.7 Å from the defect's centre", "place": "3.6 Å into the amorphous Si₃N₄ from interface 2", "bonds_angstrom": {"Si165": 1.661, "Si212": 1.708, "Si230": 1.849}, "bond_angles_degrees": [109, 112, 115], "iao_charge": -1.08, "N 1s shift, eV": {"HSE06": 1.27, "r²SCAN": 1.23, "PBEsol": 1.09}, "parts_of_PBEsol's_shift_eV": {"initial_state": 0.55, "final_state": 0.54}, "change_eV": {"HSE06": 1.22, "r²SCAN": 1.14, "PBEsol": 1.05}, "parts_of_PBEsol's_change_eV": {"initial_state": 1.16, "final_state": -0.11}, "size_check_eV": -0.01}], "near_atoms_angstrom": {"Si165": [0.0, 0.0, 0.0], "N287": [1.23, 0.39, -1.0], "N257": [0.18, -1.61, 0.3], "N252": [-0.74, 0.84, 1.23], "Si233": [2.47, 0.49, 0.31], "Si189": [-1.11, -2.0, 1.38], "N260": [1.68, 1.72, 1.22], "Si212": [-1.72, 2.11, 0.63], "Si230": [0.54, 1.36, 2.45], "Si210": [1.96, -2.18, -0.04], "H170": [0.87, -0.94, -2.73], "N247": [-1.1, 2.69, -0.92], "N279": [2.77, -1.06, 0.99], "Si225": [1.64, 1.56, -2.21], "N273": [-2.76, -1.14, 1.09], "N246": [1.36, -0.01, 3.28], "N248": [-0.84, -1.72, 3.1]}, "PBEsol's initial-state changes of the near atoms' lines, with no hole, eV": {"Si165 2p": 1.69, "N287 1s": 1.08, "N257 1s": 1.2, "N252 1s": 1.16, "Si233 2p": 0.8, "Si189 2p": 0.53, "N260 1s": 0.76, "Si212 2p": 0.55, "Si230 2p": 0.74, "Si210 2p": 0.66, "N247 1s": 0.57, "N279 1s": 0.57, "Si225 2p": 0.56, "N273 1s": 0.43, "N246 1s": 0.53, "N248 1s": 0.4}}, {"charge": "0", "net_spin_moment_mu_B": 1, "hirshfeld_spins_in_dft's_HSE06": {"Si165": 0.57}, "Fermi levels at which our DFT code's HSE06 has it lowest of the charges that stayed at the defect, in eV over the valence edge of Al₀.₂₅Ga₀.₇₅N where that layer comes nearest, in a gap of 3.72 eV": [1.85, 3.16], "place": "5.1 Å into the amorphous Si₃N₄ from interface 2", "atoms_with_a_hole": [{"atom": "Si165", "which": "0.0 Å from the defect's centre", "place": "5.1 Å into the amorphous Si₃N₄ from interface 2", "bonds_angstrom": {"N287": 1.697, "N257": 1.716, "N252": 1.753}, "bond_angles_degrees": [98, 104, 116], "iao_charge": 1.09, "size_check_eV": 0.0}, {"atom": "N252", "which": "1.8 Å from the defect's centre", "place": "3.7 Å into the amorphous Si₃N₄ from interface 2", "bonds_angstrom": {"Si212": 1.697, "Si165": 1.753, "Si230": 1.779}, "bond_angles_degrees": [103, 114, 123], "iao_charge": -1.11, "N 1s shift, eV": {"HSE06": 0.0, "r²SCAN": 0.02, "PBEsol": -0.02}, "parts_of_PBEsol's_shift_eV": {"initial_state": -0.55, "final_state": 0.53}, "change_eV": {"HSE06": -0.05, "r²SCAN": -0.07, "PBEsol": -0.06}, "parts_of_PBEsol's_change_eV": {"initial_state": 0.06, "final_state": -0.12}, "size_check_eV": 0.0}], "near_atoms_angstrom": {"Si165": [0.0, 0.0, 0.0], "N287": [1.48, 0.42, -0.72], "N257": [0.43, -1.57, 0.53], "N252": [-0.41, 0.85, 1.47], "Si189": [-0.82, -1.95, 1.64], "Si212": [-1.41, 2.1, 0.91], "Si233": [2.65, 0.5, 0.57], "H170": [1.12, -0.92, -2.45], "N247": [-0.83, 2.75, -0.65], "Si210": [2.14, -2.12, 0.24], "N273": [-2.49, -1.1, 1.37], "N260": [1.98, 1.76, 1.51], "Si230": [0.79, 1.37, 2.68], "Si225": [1.89, 1.57, -1.91], "N279": [3.01, -1.04, 1.28], "N262": [0.55, 1.84, -2.95], "Si202": [-0.88, 2.57, -2.37]}, "PBEsol's initial-state changes of the near atoms' lines, with no hole, eV": {"Si165 2p": 0.24, "N287 1s": 0.09, "N257 1s": 0.14, "N252 1s": 0.06, "Si189 2p": 0.02, "Si212 2p": 0.0, "Si233 2p": 0.02, "N247 1s": 0.03, "Si210 2p": 0.03, "N273 1s": 0.02, "N260 1s": 0.02, "Si230 2p": -0.02, "Si225 2p": 0.0, "N279 1s": 0.03, "N262 1s": -0.01, "Si202 2p": -0.01}}, {"charge": "−1", "net_spin_moment_mu_B": 0, "Fermi levels at which our DFT code's HSE06 has it lowest of the charges that stayed at the defect, in eV over the valence edge of Al₀.₂₅Ga₀.₇₅N where that layer comes nearest, in a gap of 3.72 eV": [3.17, 3.72], "place": "5.2 Å into the amorphous Si₃N₄ from interface 2", "atoms_with_a_hole": [{"atom": "Si165", "which": "0.0 Å from the defect's centre", "place": "5.2 Å into the amorphous Si₃N₄ from interface 2", "bonds_angstrom": {"N287": 1.768, "N257": 1.795, "N252": 1.857}, "bond_angles_degrees": [91, 97, 108], "iao_charge": 0.68, "Si 2p shift, eV": {"HSE06": -2.54, "r²SCAN": -2.54, "PBEsol": -2.27}, "parts_of_PBEsol's_shift_eV": {"initial_state": -1.95, "final_state": -0.32}, "change_eV": {"HSE06": -1.85, "r²SCAN": -1.85, "PBEsol": -1.63}, "parts_of_PBEsol's_change_eV": {"initial_state": -1.24, "final_state": -0.39}, "size_check_eV": 0.02}, {"atom": "N252", "which": "1.9 Å from the defect's centre", "place": "3.6 Å into the amorphous Si₃N₄ from interface 2", "bonds_angstrom": {"Si212": 1.697, "Si230": 1.724, "Si165": 1.857}, "bond_angles_degrees": [89, 117, 131], "iao_charge": -1.12, "N 1s shift, eV": {"HSE06": -1.32, "r²SCAN": -1.27, "PBEsol": -1.21}, "parts_of_PBEsol's_shift_eV": {"initial_state": -1.65, "final_state": 0.44}, "change_eV": {"HSE06": -1.37, "r²SCAN": -1.36, "PBEsol": -1.25}, "parts_of_PBEsol's_change_eV": {"initial_state": -1.04, "final_state": -0.21}, "size_check_eV": 0.01}], "near_atoms_angstrom": {"Si165": [0.0, 0.0, 0.0], "N287": [1.61, 0.39, -0.61], "N257": [0.57, -1.59, 0.6], "N252": [-0.2, 0.81, 1.66], "Si212": [-1.2, 1.98, 0.94], "Si189": [-0.64, -1.94, 1.72], "H170": [1.24, -0.97, -2.33], "Si233": [2.76, 0.46, 0.67], "N247": [-0.63, 2.78, -0.56], "N273": [-2.34, -1.14, 1.5], "Si210": [2.25, -2.12, 0.35], "Si225": [2.04, 1.53, -1.79], "N260": [2.17, 1.75, 1.63], "Si230": [0.97, 1.36, 2.79], "N262": [0.72, 1.82, -2.85], "Si202": [-0.7, 2.54, -2.26], "N279": [3.16, -1.07, 1.38]}, "PBEsol's initial-state changes of the near atoms' lines, with no hole, eV": {"Si165 2p": -1.24, "N287 1s": -0.68, "N257 1s": -0.71, "N252 1s": -1.04, "Si212 2p": -0.61, "Si189 2p": -0.5, "Si233 2p": -0.56, "N247 1s": -0.66, "N273 1s": -0.45, "Si210 2p": -0.51, "Si225 2p": -0.49, "N260 1s": -0.51, "Si230 2p": -0.78, "N262 1s": -0.41, "Si202 2p": -0.43, "N279 1s": -0.4}}], "agreement_of_the_functionals_on_the_changes": {"margin": 0.1, "all methods": {"on_each_atom's_sign": {"agree": 3, "disagree": 0, "too_close_to_tell": 1}, "on_each_pair's_order": {"agree": 6, "disagree": 0}}, "r²SCAN against HSE06": {"on_each_atom's_sign": {"agree": 3, "disagree": 0, "too_close_to_tell": 1}, "on_each_pair's_order": {"agree": 6, "disagree": 0}, "mean_difference": -0.0225, "mean_absolute_difference_as_percent_of_the_mean_size": 2.4, "mean_absolute_difference_in_changes_between_atoms_as_percent_of_their_mean_size": 2.8}, "PBEsol against HSE06": {"on_each_atom's_sign": {"agree": 3, "disagree": 0, "too_close_to_tell": 1}, "on_each_pair's_order": {"agree": 6, "disagree": 0}, "mean_difference": 0.04, "mean_absolute_difference_as_percent_of_the_mean_size": 11.6, "mean_absolute_difference_in_changes_between_atoms_as_percent_of_their_mean_size": 12.3}}, "median minutes for one hole on 32 CPUs, with each functional starting from the last one's orbitals": {"PBEsol": 5.2, "r²SCAN": 5.7, "HSE06": 42.1}, "run_times": ["single points of the ground state in VASP, in PBEsol, then r²SCAN, then HSE06, 4 runs (291 to 292 atoms): 3,664 to 5,461 s each on 32 vCPUs (AMD EPYC).", "single points with a core hole in VASP, in PBEsol, then r²SCAN, then HSE06, 14 runs (291 to 292 atoms): 2,336 to 8,929 s each on 32 vCPUs (AMD EPYC, Intel Xeon).", "single points with a core hole in VASP, in PBEsol, then r²SCAN, 2 runs (291 atoms): 1,430 to 2,620 s each on 32 vCPUs (Intel Xeon)."]}